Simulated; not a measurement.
{"formula": "Li5Mn3Fe2O10", "space_group": "P-1", "property": "orbital make-up of the electronic states", "method": {"name": "r²SCAN+U (U = 1.7 eV on Mn and 2.5 eV on Fe), with Löwdin's projections of the states", "program": "our DFT code", "known_error": "In our tests on eleven compounds of Cr to Ni, VASP's U, which acts on other orbitals than our DFT code's, gave the d states 1 to 9 points more of the valence edge, in one made the lowest empty state another band's, and moved the d states' centre up by up to 0.4 eV and the anion's p down by up to 0.6 in the five where those were compared, while another choice of orbitals often changes a share by 10 to 60% of itself."}, "notes": ["Our DFT code projects the states on free atoms' orbitals, made orthogonal by Löwdin's method, and our own script averages over energy, so counts and shares are approximate.", "A shell's centre is the mean energy of the middle 80% of its filled states, over all its element's atoms, and its marks are the means around their 10% and 90% points. Its count includes its share of the bonds, so a formally empty shell has one too.", "What a shell has below the lowest energy that is counted, as in the 2s bands of N, O and F, is left out, so its count can be short.", "Energies are from the valence-band top, and states are counted down to −12 eV. A shell may have gaps between its marks, so its centre is a mean and needn't be a level. Weight in a distant band can pull a mark far out, and the centre too.", "The U lowers the filled states of the shell that it acts on and raises the empty ones, so these figures depend on its size.", "The shares of the highest filled and the lowest empty state are means over any states that are degenerate with them. Those within 0.3 eV can differ, since a flatter band nearby can outweigh that state.", "The rest of the states lies in shells that aren't named, such as most elements' outer s, or in no orbital, as between the atoms. Most metals' empty p shells aren't projected on, so their neighbours' counts and shares take in part of that weight.", "The remaining notes are on the crystal's structure and ground state.", "In our tests on oxides, the gap in r²SCAN with a U missed measured ones by 0.5 eV on average, and was about as often too wide as too narrow.", "r²SCAN+U can choose the wrong magnetic order, or give one to a crystal that really has none."], "caution": "The crystal's structure or ground state is in some doubt; see the notes after the results.", "structure": {"cell": {"a": 5.142, "b": 5.168, "c": 7.71, "alpha": 103.97, "beta": 108.31, "gamma": 99.27}, "sites": [["Li", "1a", 0, 0, 0], ["Li", "2i", 0.2208, 0.1028, 0.7194], ["Li", "2i", 0.4251, 0.7107, 0.9164], ["Mn", "1g", 0, 0.5, 0.5], ["Mn", "2i", 0.3947, 0.1966, 0.395], ["Fe", "2i", 0.1989, 0.6037, 0.1863], ["O", "2i", 0.0321, 0.2672, 0.2723], ["O", "2i", 0.1887, 0.3634, 0.9483], ["O", "2i", 0.2181, 0.8203, 0.4635], ["O", "2i", 0.3868, 0.9575, 0.1637], ["O", "2i", 0.4104, 0.4229, 0.6424]], "relaxed_in": "r²SCAN+U (U = 1.7 eV on Mn and 2.5 eV on Fe)", "starting_structure": "a calculated one from the Materials Project"}, "values": {"filled_shells": {"Mn 3d": {"electrons_per_atom": 4.9, "centre_eV": -3.79, "lower_mark_eV": -6.1, "upper_mark_eV": -1.1}, "Fe 3d": {"electrons_per_atom": 5.7, "centre_eV": -6.07, "lower_mark_eV": -7.1, "upper_mark_eV": -2.1}, "O 2p": {"electrons_per_atom": 5.2, "centre_eV": -3.36, "lower_mark_eV": -5.9, "upper_mark_eV": -1.3}}, "shares_within_0.3_eV_of_the_valence_band_top_percent": {"O 2p": 52, "Mn 3d": 40, "Fe 3d": 3, "the rest": 5}, "shares_within_0.3_eV_of_the_conduction_band_bottom_percent": {"Mn 3d": 47, "O 2p": 34, "Fe 3d": 12, "the rest": 7}, "shares_of_the_highest_filled_state_percent": {"O 2p": 51, "Mn 3d": 39, "Fe 3d": 4, "the rest": 6}, "shares_of_the_lowest_empty_state_percent": {"Mn 3d": 53, "O 2p": 36, "Fe 3d": 4, "the rest": 8}}, "ground_state": {"method": "r²SCAN+U", "program": "our DFT code", "energy_above_hull_meV_per_atom": 38, "magnetic_order": "antiferromagnetic"}, "notes_on_the_results": {"notes": ["The remaining notes are on the crystal's structure and ground state.", "The electrons with a U may settle in several states, and this is the lowest that a search found in this cell."]}, "run_times": {"this_property": ["Our DFT code, r²SCAN+U single point with density of states (40 atoms, 75 k-points, 484-point k-mesh for the density of states, spin-polarised): 5.3 min on 16 vCPUs (Intel Xeon)."]}}